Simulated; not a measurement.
{"material": "YZn on GaN(0001)", "family": "contacts to nitride semiconductors", "design": {"semiconductor": "GaN", "face": "(0001)", "contact": "YZn"}, "name": "YZn on GaN(0001)", "semiconductor": "GaN", "semiconductor_face": "(0001)", "contact": "YZn", "contact_structure": "relaxed from COD 1541248", "contact_space_group": "Pm-3m", "spin": "none, so any magnetic order is left out", "terminating_element": null, "segregated_element": null, "method": "Periodic cells of alternating semiconductor and contact, each with two interfaces and its own orientation of the contact, which takes the strain. The learned potential PET-MAD chose each cell's endings and arrangement. Our DFT code then relaxed all but the semiconductor's middle in r²SCAN (PAW, 480 eV). A barrier joins r²SCAN's Fermi level to the bulk's HSE06 band edges through the electrostatic potential in that middle, with spin–orbit coupling in the valence edge. It is the named face's, and the interface energy is the mean of that face's and the opposite one's. The interface energy is against the bulk semiconductor and the strained contact, whose strain energy is the learned potential's, at the chemical potentials given, which are in the middle of any range that is left free, and against the pure element for any added atoms. That with no reservoir has each cell at the potentials that favour it least, of those that the two crystals allow. A relaxation has settled once its forces are under 0.12 eV/Å and the next step promises under 0.03 eV, or once they are under 0.35 eV/Å and two steps have gained under 0.03 eV.", "check_against_measurements": {"summary": "This method failed its comparison with measurements on such contacts. Against published electron barriers of 13 contacts on GaN and AlN, it was 1.16 eV off (root mean square), though studies of n-type and p-type layers differ by more than that among themselves. Within one study, the difference between two contacts was 1.00 eV off, which is worse than the 0.42 eV of predicting none. AlGaN₂, BN, most compounds and interface energies are unchecked. That comparison came before the search was made to favour stoichiometric faces, and a rerun of most of its cases was still worse than predicting none. The calculated gaps of GaN and AlN are 3.15 and 5.61 eV, against a measured 3.43 (Liu et al., MRS Proceedings) and 6.02 (Physical Review B 82, 075208, 2010). So these values are this method's, and aren't known to be a real contact's.", "properties": {}}, "notes": ["on this polar face the barrier is rough, as the potential's slope in the semiconductor's middle is followed in a straight line to the face", "every interface is clean and at 0 K; the search lets the outer 3 to 4 Å of each crystal mix, which for a reactive metal can take up most or all of the contact, as that may be only 11 Å thick", "the search is short and can miss the lowest arrangement, and the barriers have no image lowering or band bending", "the k-mesh is shifted to leave out the zone's centre, so states at a band's very edge aren't sampled; a negative barrier means that the Fermi level lies in the band, and its size is rough", "VASP supplied the band edges' small steps from the k-mesh to the true extrema, and the spin–orbit shift", "in choosing the cells, any more or less N than a stoichiometric face has was priced at whichever end of the semiconductor's range of chemical potentials favours it least", "the search could add or remove outer atoms, so the element that meets the contact needn't be the one that usually ends this face"], "caution": "Some of these results are doubtful; see the notes after them.", "electron_barrier_eV": 0.09, "hole_barrier_eV": 3.06, "hse06_band_gap_eV": 3.15, "interface_energy_J_per_m2": -0.22, "interface_energy_with_no_reservoir_J_per_m2": 0.26, "values_are": "means over the cells", "cells_without_a_result": 0, "barrier_standard_error_eV": 0.27, "barrier_standard_error_is": "from the 0.27 eV by which such a contact's cells usually scatter", "chemical_potentials_against_the_elements_eV": {"Ga": -0.65, "N": -0.65, "Y": -0.41, "Zn": -0.41}, "cells": [{"contact_face": "(111)", "contact_strains_percent": [-3.4, -3.4], "area_angstrom2": 61.6, "formula": "Ga59N64Y19Zn18", "electron_barrier_eV": 0.09, "hole_barrier_eV": 3.06, "interface_energy_J_per_m2": -0.22, "rough_electron_barrier_at_the_opposite_face_eV": 1.84, "k_mesh": [4, 4, 1], "largest_force_eV_per_angstrom": 0.048, "relaxation_settled": true, "thickest_mixed_layer_angstrom": 3.2, "contact_atoms": 37, "contact_atoms_over_3.6_angstrom_from_the_semiconductors": 21, "structure_from_the_learned_potential": {"lattice_angstrom": [[-1.594, 8.284, 0.0], [-6.377, -5.523, 0.0], [-4.337, 0.842, 36.669]], "species": ["Zn", "Zn", "Zn", "Zn", "Zn", "Y", "Zn", "Y", "Y", "Y", "N", "N", "N", "N", "N", "N", "N", "Y", "Ga", "Ga", "Ga", "Ga", "Ga", "N", "N", "N", "N", "N", "N", "N", "Ga", "Ga", "Ga", "Ga", "Ga", "Ga", "Ga", "N", "N", "N", "N", "N", "N", "N", "Ga", "Ga", "Ga", "Ga", "Ga", "Ga", "Ga", "N", "N", "N", "N", "N", "N", "N", "Ga", "Ga", "Ga", "Ga", "Ga", "Ga", "Ga", "N", "N", "N", "N", "N", "N", "N", "Ga", "Ga", "Ga", "Ga", "Ga", "Ga", "Ga", "N", "N", "N", "N", "N", "N", "N", "Ga", "Ga", "Ga", "Ga", "Ga", "Ga", "Ga", "N", "N", "N", "N", "N", "N", "N", "Ga", "Ga", "Ga", "Ga", "Ga", "Ga", "Ga", "Ga", "N", "Ga", "Ga", "N", "N", "N", "N", "N", "Ga", "N", "Ga", "Ga", "Ga", "Ga", "Ga", "N", "N", "Ga", "N", "N", "N", "N", "Ga", "N", "Ga", "Y", "Y", "Y", "N", "Y", "Zn", "Zn", "Y", "Zn", "Zn", "Zn", "Zn", "Y", "Y", "Y", "Zn", "Zn", "Zn", "Y", "Y", "Y", "Zn", "Zn", "Zn", "Y", "Y", "Y"], "cartesian_positions_angstrom": [[-4.057, 5.602, -14.809], [-5.676, 0.853, -14.86], [-1.088, 1.734, -14.661], [-1.5, 4.505, -14.938], [-6.327, 3.466, -14.519], [-3.1, -0.007, -13.243], [-4.25, -2.729, -13.074], [-1.371, 6.368, -12.372], [-3.507, 3.611, -12.302], [-6.574, -3.796, -11.568], [-4.555, -2.963, -11.196], [-2.936, 0.137, -11.023], [-1.875, 2.955, -10.923], [-1.547, 7.978, -10.899], [-3.179, 5.474, -10.868], [-6.51, 0.025, -10.793], [-4.748, 2.708, -10.674], [-4.718, -1.005, -10.193], [-1.567, -0.954, -10.128], [-4.83, 4.558, -10.032], [-3.132, 1.815, -10.028], [-6.331, 1.845, -10.027], [-1.616, 4.584, -9.991], [-1.608, -0.927, -8.178], [-4.795, 4.622, -8.12], [-3.173, 1.821, -8.104], [-6.374, 1.835, -8.101], [-1.601, 4.601, -8.082], [-6.363, -3.664, -8.121], [-4.774, -0.925, -7.968], [-0.003, 0.059, -7.526], [-1.539, 2.728, -7.479], [-4.774, 2.758, -7.471], [-3.194, 5.536, -7.466], [-6.374, 0.004, -7.428], [-4.837, -2.783, -7.429], [-3.177, -0.012, -7.424], [-4.778, -2.77, -5.477], [-6.386, 0.006, -5.488], [-3.171, 0.002, -5.488], [-4.776, 2.764, -5.522], [-0.002, -0.008, -5.535], [-1.599, 2.767, -5.51], [-3.193, 5.524, -5.523], [-6.382, -3.691, -4.877], [-1.599, 4.6, -4.869], [-4.78, -0.921, -4.873], [-6.381, 1.85, -4.874], [-1.579, -0.921, -4.866], [-3.182, 1.846, -4.868], [-4.781, 4.602, -4.866], [-6.377, -3.682, -2.917], [-1.594, 4.602, -2.917], [-4.783, -0.92, -2.917], [-6.377, 1.841, -2.917], [-1.594, -0.92, -2.917], [-3.188, 1.841, -2.917], [-4.783, 4.602, -2.917], [-4.783, -2.761, -2.277], [-6.377, 0.0, -2.277], [-3.188, 0.0, -2.277], [-4.783, 2.761, -2.277], [0.0, 0.0, -2.277], [-1.594, 2.761, -2.277], [-3.188, 5.522, -2.277], [-4.783, -2.761, -0.32], [-6.377, 0.0, -0.32], [-3.188, 0.0, -0.32], [-4.783, 2.761, -0.32], [0.0, 0.0, -0.32], [-1.594, 2.761, -0.32], [-3.188, 5.522, -0.32], [-6.377, -3.682, 0.32], [-1.594, 4.602, 0.32], [-4.783, -0.92, 0.32], [-6.377, 1.841, 0.32], [-1.594, -0.92, 0.32], [-3.188, 1.841, 0.32], [-4.783, 4.602, 0.32], [-6.377, -3.682, 2.277], [-1.594, 4.602, 2.277], [-4.783, -0.92, 2.277], [-6.377, 1.841, 2.277], [-1.594, -0.92, 2.277], [-3.188, 1.841, 2.277], [-4.783, 4.602, 2.277], [-4.783, -2.761, 2.917], [-6.377, 0.0, 2.917], [-3.188, 0.0, 2.917], [-4.783, 2.761, 2.917], [0.0, 0.0, 2.917], [-1.594, 2.761, 2.917], [-3.188, 5.522, 2.917], [-4.787, -2.767, 4.879], [-6.388, 0.004, 4.883], [-3.196, -0.0, 4.933], [-4.793, 2.759, 4.89], [0.014, -0.002, 4.88], [-1.592, 2.765, 4.891], [-3.19, 5.51, 4.884], [-6.376, -3.689, 5.503], [-1.591, 4.605, 5.517], [-4.825, -0.941, 5.482], [-6.374, 1.832, 5.532], [-1.561, -0.936, 5.462], [-3.193, 1.876, 5.478], [-4.788, 4.6, 5.507], [-7.964, 2.784, 8.128], [-4.789, 4.599, 7.458], [-3.195, -0.025, 7.703], [-4.845, 2.788, 8.123], [-4.815, -0.932, 7.486], [-1.585, 4.623, 7.482], [-6.389, 1.831, 7.494], [-6.366, -3.681, 7.454], [-1.573, -0.924, 7.46], [-1.541, 2.792, 8.083], [-3.204, 1.859, 7.54], [-3.202, 5.51, 8.099], [-4.781, -2.782, 8.141], [-6.389, 0.015, 8.216], [-6.371, -3.701, 10.834], [-1.421, -1.01, 10.806], [-1.58, 2.706, 10.014], [-3.31, 5.574, 10.004], [-3.174, 1.83, 10.352], [-4.776, -2.867, 10.05], [-6.359, 0.033, 10.14], [0.024, 0.018, 10.064], [-4.807, 2.744, 10.16], [-4.806, 4.612, 10.856], [-2.924, 0.176, 11.148], [-6.443, 1.827, 10.918], [-1.698, 4.611, 11.187], [-4.77, -1.041, 11.291], [-1.96, 0.657, 13.182], [-3.08, 2.173, 14.287], [-5.084, 2.812, 13.673], [-7.67, 1.273, 13.414], [-4.241, 5.619, 13.306], [-1.867, 3.952, 14.808], [-5.535, -0.413, 14.256], [-7.839, 3.489, 15.258], [-5.857, -3.024, 13.378], [-3.308, 6.784, 15.364], [-6.035, 5.698, 16.012], [-6.937, 1.048, 16.478], [-2.984, 1.25, 16.344], [-3.471, 4.365, 17.248], [-4.713, -0.314, 17.992], [-7.981, 3.798, 17.778], [-7.246, -1.754, 18.54], [-3.43, 6.958, 18.552], [-5.328, 2.69, 18.791], [-6.013, 5.506, 19.057], [-7.424, 0.759, 20.259], [-2.61, 1.496, 19.388], [-3.238, 4.33, 20.968], [-4.691, -0.147, 20.828], [-8.006, 3.634, 20.795]]}, "structure_relaxed_in_r2scan": {"lattice_angstrom": [[-1.594, 8.284, 0.0], [-6.377, -5.523, 0.0], [-4.362, 0.855, 36.696]], "species": ["Zn", "Zn", "Zn", "Zn", "Zn", "Y", "Zn", "Y", "Y", "Y", "N", "N", "N", "N", "N", "N", "N", "Y", "Ga", "Ga", "Ga", "Ga", "Ga", "N", "N", "N", "N", "N", "N", "N", "Ga", "Ga", "Ga", "Ga", "Ga", "Ga", "Ga", "N", "N", "N", "N", "N", "N", "N", "Ga", "Ga", "Ga", "Ga", "Ga", "Ga", "Ga", "N", "N", "N", "N", "N", "N", "N", "Ga", "Ga", "Ga", "Ga", "Ga", "Ga", "Ga", "N", "N", "N", "N", "N", "N", "N", "Ga", "Ga", "Ga", "Ga", "Ga", "Ga", "Ga", "N", "N", "N", "N", "N", "N", "N", "Ga", "Ga", "Ga", "Ga", "Ga", "Ga", "Ga", "N", "N", "N", "N", "N", "N", "N", "Ga", "Ga", "Ga", "Ga", "Ga", "Ga", "Ga", "Ga", "N", "Ga", "Ga", "N", "N", "N", "N", "N", "Ga", "N", "Ga", "Ga", "Ga", "Ga", "Ga", "N", "N", "Ga", "N", "N", "N", "N", "Ga", "N", "Ga", "Y", "Y", "Y", "N", "Y", "Zn", "Zn", "Y", "Zn", "Zn", "Zn", "Zn", "Y", "Y", "Y", "Zn", "Zn", "Zn", "Y", "Y", "Y", "Zn", "Zn", "Zn", "Y", "Y", "Y"], "cartesian_positions_angstrom": [[-4.132, 5.542, -14.84], [-5.862, 1.056, -14.898], [-1.11, 1.984, -14.582], [-1.594, 4.653, -14.992], [-6.313, 3.621, -14.54], [-3.197, 0.105, -13.253], [-4.292, -2.661, -13.076], [-1.373, 6.358, -12.362], [-3.517, 3.642, -12.296], [-6.578, -3.804, -11.597], [-4.558, -2.973, -11.193], [-2.944, 0.143, -11.035], [-1.862, 2.951, -10.91], [-1.548, 7.984, -10.901], [-3.184, 5.479, -10.836], [-6.506, 0.027, -10.775], [-4.749, 2.707, -10.675], [-4.719, -1.007, -10.217], [-1.572, -0.949, -10.134], [-4.836, 4.554, -10.027], [-3.133, 1.82, -10.028], [-6.333, 1.852, -10.027], [-1.621, 4.586, -9.983], [-1.607, -0.923, -8.17], [-4.797, 4.618, -8.109], [-3.175, 1.824, -8.094], [-6.378, 1.84, -8.092], [-1.605, 4.604, -8.066], [-6.369, -3.663, -8.118], [-4.776, -0.923, -7.982], [-0.006, 0.06, -7.532], [-1.543, 2.73, -7.482], [-4.777, 2.757, -7.473], [-3.197, 5.539, -7.469], [-6.375, 0.004, -7.435], [-4.84, -2.783, -7.437], [-3.179, -0.011, -7.43], [-4.779, -2.77, -5.472], [-6.384, 0.005, -5.483], [-3.175, 0.004, -5.485], [-4.78, 2.762, -5.516], [-0.006, -0.007, -5.53], [-1.6, 2.767, -5.502], [-3.195, 5.528, -5.515], [-6.384, -3.69, -4.886], [-1.6, 4.6, -4.878], [-4.781, -0.923, -4.88], [-6.386, 1.849, -4.883], [-1.583, -0.918, -4.874], [-3.184, 1.848, -4.875], [-4.783, 4.602, -4.874], [-6.377, -3.682, -2.917], [-1.594, 4.602, -2.917], [-4.783, -0.92, -2.917], [-6.377, 1.841, -2.917], [-1.594, -0.92, -2.917], [-3.188, 1.841, -2.917], [-4.783, 4.602, -2.917], [-4.783, -2.761, -2.277], [-6.377, 0.0, -2.277], [-3.188, 0.0, -2.277], [-4.783, 2.761, -2.277], [0.0, 0.0, -2.277], [-1.594, 2.761, -2.277], [-3.188, 5.522, -2.277], [-4.783, -2.761, -0.32], [-6.377, 0.0, -0.32], [-3.188, 0.0, -0.32], [-4.783, 2.761, -0.32], [0.0, 0.0, -0.32], [-1.594, 2.761, -0.32], [-3.188, 5.522, -0.32], [-6.377, -3.682, 0.32], [-1.594, 4.602, 0.32], [-4.783, -0.92, 0.32], [-6.377, 1.841, 0.32], [-1.594, -0.92, 0.32], [-3.188, 1.841, 0.32], [-4.783, 4.602, 0.32], [-6.377, -3.682, 2.277], [-1.594, 4.602, 2.277], [-4.783, -0.92, 2.277], [-6.377, 1.841, 2.277], [-1.594, -0.92, 2.277], [-3.188, 1.841, 2.277], [-4.783, 4.602, 2.277], [-4.783, -2.761, 2.917], [-6.377, 0.0, 2.917], [-3.188, 0.0, 2.917], [-4.783, 2.761, 2.917], [0.0, 0.0, 2.917], [-1.594, 2.761, 2.917], [-3.188, 5.522, 2.917], [-4.784, -2.765, 4.87], [-6.381, 0.002, 4.875], [-3.19, -0.002, 4.907], [-4.788, 2.764, 4.876], [0.013, -0.002, 4.869], [-1.588, 2.768, 4.882], [-3.184, 5.516, 4.873], [-6.371, -3.69, 5.515], [-1.589, 4.611, 5.535], [-4.816, -0.939, 5.496], [-6.375, 1.835, 5.532], [-1.56, -0.934, 5.478], [-3.19, 1.87, 5.48], [-4.784, 4.606, 5.511], [-7.954, 2.775, 8.17], [-4.78, 4.601, 7.448], [-3.186, -0.018, 7.737], [-4.825, 2.784, 8.116], [-4.804, -0.936, 7.49], [-1.586, 4.623, 7.486], [-6.383, 1.835, 7.478], [-6.364, -3.69, 7.451], [-1.567, -0.919, 7.457], [-1.543, 2.781, 8.095], [-3.192, 1.856, 7.485], [-3.207, 5.521, 8.137], [-4.774, -2.796, 8.159], [-6.382, 0.021, 8.222], [-6.365, -3.75, 10.868], [-1.375, -1.015, 10.954], [-1.566, 2.674, 10.007], [-3.336, 5.608, 10.029], [-3.17, 1.817, 10.4], [-4.787, -2.894, 10.05], [-6.332, 0.033, 10.132], [0.049, -0.022, 10.089], [-4.765, 2.739, 10.072], [-4.81, 4.57, 10.866], [-2.944, 0.162, 11.173], [-6.362, 1.831, 10.947], [-1.697, 4.6, 11.133], [-4.779, -1.073, 11.303], [-2.147, 0.619, 13.271], [-3.327, 2.128, 14.339], [-5.338, 2.863, 13.82], [-7.975, 1.228, 13.405], [-4.281, 5.561, 13.312], [-2.054, 3.905, 14.716], [-5.912, -0.367, 14.106], [-7.989, 3.598, 15.346], [-5.998, -3.029, 13.358], [-3.51, 6.769, 15.448], [-6.257, 5.919, 15.984], [-7.169, 1.03, 16.54], [-3.186, 1.29, 16.406], [-3.485, 4.638, 17.13], [-5.0, -0.126, 18.173], [-8.059, 3.741, 17.867], [-7.478, -1.891, 18.53], [-3.748, 7.103, 18.59], [-5.298, 2.948, 18.694], [-6.285, 5.66, 19.104], [-7.418, 0.868, 19.614], [-2.798, 1.494, 19.553], [-3.224, 4.61, 21.026], [-4.97, 0.094, 21.01], [-8.045, 3.567, 20.849]]}}], "notes_on_the_results": {"notes": ["in cell 1 the two interfaces together hold much more N than the semiconductor's formula gives, as the search could add and remove atoms; a real contact with less N to draw on could have another barrier", "at electron barriers under 0.29 eV the Fermi level is inside r²SCAN's own conduction band, whose electrons may hold the barrier up", "in its cell the two crystals have mixed, so the interface isn't abrupt: the barrier there is that of the mixed layer found, and not of the contact's own crystal and face, and the interface energy includes the heat of that reaction, as far as this thin cell and short search let it go", "the search could add or remove atoms at the chemical potentials given, as if from a reservoir, and the interface energy includes what that gained; had the two crystals been their only source, with pure elements left over, the same cells would give 0.26 J/m², or less if those elements reacted in turn"]}, "run_times": ["structure search with the learned potential PET-MAD (160 atoms): 681 s on 16 vCPUs (AMD EPYC).", "r²SCAN relaxation in our DFT code (160 atoms): 440 s on 16 vCPUs (Intel Xeon).", "r²SCAN single point in our DFT code (160 atoms): 1,454 s on 16 vCPUs (Intel Xeon)."]}